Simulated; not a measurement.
{"formula": "Nb2Mn3Ni", "space_group": "R-3m", "property": "plasma frequency and Fermi velocity", "method": {"name": "r²SCAN", "program": "The DFT code and BoltzTraP2 26.3.1", "known_error": "In our tests on 28 metals, its plasma frequencies missed the measured ones by 13% in the median and were mostly too high, most of all in the magnets Fe and FeSn, at 1.7 and 2.6 times the measured."}, "notes": ["BoltzTraP2 interpolated the bands from 6682 irreducible k-points. The sums over the Fermi surface are at 300 K, without spin–orbit coupling, averaged over magnetic domains. The plasma frequency is Drude's, unscreened. All electrons are taken to have one mean free path λ, which isn't calculated. Correlations that make electrons heavier are left out.", "These are the figures of the magnetic order that is given, and can change much with that order.", "The remaining notes are on the crystal's structure and ground state.", "A non-collinear magnetic order, of which none was calculated, may be lower.", "r²SCAN can give a metal moments that are too large, or that the real one lacks, and can choose the wrong order.", "r²SCAN's large moments on Mn made several metals' volumes over 5% too large in our tests."], "caution": "The crystal's structure or ground state is in some doubt; see the notes after the results.", "values": {"plasma_frequency_eV": 1.69, "rms_fermi_velocity_1e5_m_per_s": 1.24, "resistivity_times_mean_free_path_1e-16_ohm_m2": 23.9, "lowest_plasma_frequency_eV": 1.49, "highest_plasma_frequency_eV": 2.04, "resistivity_times_mean_free_path_along_best_axis_1e-16_ohm_m2": 17.6, "resistivity_times_mean_free_path_along_worst_axis_1e-16_ohm_m2": 29.1}, "structure": {"cell": {"a": 4.958, "c": 12.011}, "sites": [["Nb", "6c", 0, 0, 0.376], ["Mn", "9d", 0.5, 0, 0.5], ["Ni", "3a", 0, 0, 0]], "relaxed_in": "r²SCAN", "starting_structure": "a calculated one from the Alexandria database"}, "ground_state": {"method": "r²SCAN", "program": "dft", "energy_above_hull_meV_per_atom": 38, "magnetic_order": "antiferromagnetic"}, "notes_on_the_results": {"notes": ["The plasma frequency is 1.49 eV in the ab plane and 2.04 along c, with a root mean square of 1.69. On their own k-mesh, these sums have 1.01 states per eV and atom at the Fermi level.", "The resistivity times λ is 29.1 × 10⁻¹⁶ Ω m² in the ab plane and 17.6 along c, with a harmonic mean of 23.9.", "The remaining notes are on the crystal's structure and ground state.", "Another structure of this formula, one from Alexandria in space group P6_3/mmc, lies 7 meV per atom below the crystal.", "In its magnetic order, a distortion strains the crystal by up to 0.6% and shifts atoms by up to 0.09 Å, which is averaged out in the structure that is given."]}, "run_times": {"this_property": ["r²SCAN single point with band energies, 28 runs (12 atoms, 500 k-points, spin-polarised): from 44 s (bands at 124 k-points) to 88 s (bands at 320 k-points) on 16 vCPUs, summing to 31 min.", "BoltzTraP2, band interpolation and Boltzmann transport, 4 runs (12 atoms): from 4 s (18 bands, 124 irreducible k-points) to 31 s (20 bands, 2,464 irreducible k-points) on 4 vCPUs (AMD EPYC), summing to 47 s.", "BoltzTraP2, band interpolation and Boltzmann transport (12 atoms, 20 bands, 6,682 irreducible k-points): 2.0 min on 32 vCPUs (Intel Xeon).", "Together these used 9.5 vCPU-hours."]}}